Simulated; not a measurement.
{"formula": "Na4SnSi2Se6", "space_group": "C2", "property": "relaxed structure and formation energy", "method": {"name": "r²SCAN", "program": "dft", "known_error": "On compounds other than oxides and halides in our tests, it missed measured formation enthalpies by 0.06 eV per atom and volumes by 1.6% on average. Its competing phases and elements may have used any of our builds. Put on one zero, their energies agreed within 0.13 meV per atom in nine of ten, but about one magnetic run in fifty ended in another state."}, "notes": ["A learned potential took the relaxation's first steps, and DFT finished it. No distortion of lower symmetry was looked for, except any that an order of spins or orbitals brings, so the crystal may be unstable against one.", "The values with spin–orbit coupling rest on a further run, with no atom moved. All the others leave it out.", "The hull is built from a list of measured and predicted phases of these elements, in the same method. Most of those were relaxed by a learned potential and then loosely by DFT, which in a few left the potential's cell as it was.", "A label such as Na1 counts that element's sites, in the structure's order.", "Our list of phases has no other structure of this formula, so none was compared.", "The gap in r²SCAN is typically 20 to 30% too narrow, by our tests.", "With spin–orbit coupling a gap in r²SCAN is usually too narrow, so it needn't be nearer the real one than the gap without."], "structure": {"cell": {"a": 7.045, "b": 12.192, "c": 7.917, "beta": 107.39}, "sites": [["Na", "2a", 0, 0, 0], ["Na", "2a", 0, 0.3246, 0], ["Na", "2a", 0, 0.6518, 0], ["Na", "2b", 0, 0.4917, 0.5], ["Sn", "2b", 0, 0.1609, 0.5], ["Si", "4c", 0.0502, 0.8256, 0.6541], ["Se", "4c", 0.228, 0.8243, 0.255], ["Se", "4c", 0.237, 0.671, 0.7446], ["Se", "4c", 0.2351, 0.9803, 0.7472]], "relaxed_in": "r²SCAN", "before_relaxation": {"source": "a guess, made by putting other elements into another crystal's structure, and relaxing or resizing it with learned potentials", "space_group": "C2", "cell": {"a": 7.036, "b": 12.173, "c": 7.9, "beta": 107.43}, "sites": [["Na", "2a", 0, 0, 0], ["Na", "2a", 0, 0.3219, 0], ["Na", "2a", 0, 0.6478, 0], ["Na", "2b", 0, 0.4906, 0.5], ["Sn", "2b", 0, 0.1603, 0.5], ["Si", "4c", 0.0498, 0.8243, 0.6542], ["Se", "4c", 0.2278, 0.8233, 0.2535], ["Se", "4c", 0.2362, 0.6691, 0.7444], ["Se", "4c", 0.2355, 0.979, 0.7477]]}}, "values": {"formation_energy_eV_per_atom": -0.966, "energy_above_hull_meV_per_atom": 0, "cohesive_energy_eV_per_atom": 3.43, "band_gap_eV": 2.01, "gap_is_direct": false, "least_direct_gap_eV": 2.14, "density_g_per_cm3": 3.79, "volume_Å3_per_atom": 24.96, "magnetic_order": "none", "formation_energy_with_spin_orbit_eV_per_atom": -0.963, "band_gap_with_spin_orbit_eV": 1.89, "least_direct_gap_with_spin_orbit_eV": 2.12, "dimensions_of_bonding": 3, "is_polar": true, "nearest_neighbours_Å": {"Si–Se": 2.28, "Na–Se": 2.96, "Sn–Se": 3.03}, "neighbours": {"Na1, Na2 and Na3": "6 Se at 2.96 to 3.17 Å [NaSe₆ octahedron, angles 78 to 102°]", "Na4": "6 Se (4 at 3.06 and 2 at 3.08 Å) [NaSe₆ octahedron, angles 87 to 97°]", "Sn": "6 Se (2 at 3.03, 2 at 3.06 and 2 at 3.08 Å) [SnSe₆ octahedron, angles 86 to 98°]", "Si": "3 Se (1 at 2.28 and 2 at 2.29 Å) and 1 Si at 2.33 Å [SiSe₃, with angles of 111°]", "Se1, Se2 and Se3": "1 Si at 2.28 to 2.29 Å, 4 Na at 2.96 to 3.17 Å and 1 Sn at 3.03 to 3.08 Å"}, "shortest_distances_of_other_pairs_Å": {"Na–Si": 3.51, "Na–Na": 3.96}, "lowest_mixture_of_other_formulas": [{"formula": "Na4Si2Se5", "space_group": "P-1", "share_of_atoms": 0.846, "formation_energy_eV_per_atom": -1.056, "structure_is_by_analogy": true}, {"formula": "SnSe", "space_group": "Pnma", "share_of_atoms": 0.154, "formation_energy_eV_per_atom": -0.455, "structure_is_from": "the Materials Project"}], "energy_above_that_mixture_meV_per_atom": -3}, "notes_on_the_results": {"notes": ["Through their 6 Se, Na1 to Na3 each share edges with 8 Na, 2 Sn and 2 Si, and corners with 2 Na (Na–Se–Na 172 to 173°), 2 Sn and 2 Si. Through its 6 Se, Na4 shares edges with 6 Na and 3 Sn, and corners with 6 Na (Na–Se–Na 172 to 173°) and 6 Si. Through its 6 Se, Sn shares edges with 9 Na, and corners with 6 Na and 6 Si. Through its 3 Se, Si shares edges with 3 Na, and corners with 6 Na and 3 Sn.", "The formation energy is relative to bcc Na, grey Sn, diamond Si and trigonal Se.", "The relaxed crystal is itself among the listed phases, one built by analogy with a form of Na₄PbSi₂Se₆.", "No moments survive from a start with parallel spins.", "The band gap is indirect, from a point near k = (0, 0.33, 0.5) to a point near k = (0.32, 1, −0.21). The least direct gap lies at the zone-boundary point k = (0, 0, 0.5). Here k is in the reciprocal axes of the conventional cell."]}, "run_times": {"relaxation_and_ground_state": ["The learned potential PET-MAD, first guess at the structure, which DFT may not use (13 atoms): 12 s on 4 vCPUs (Intel Xeon).", "r²SCAN single point, 3 runs (13 atoms): from 20 s (3×3×3 k-mesh) to 29 s (30 k-points, spin-polarised) on 4 vCPUs, summing to 70 s.", "r²SCAN relaxation (13 atoms, 30 k-points, 5 steps): 19 s on 4 vCPUs (AMD EPYC).", "r²SCAN single point with band energies (13 atoms, 30 k-points, bands at 78 k-points): 12 s on 16 vCPUs (AMD EPYC).", "r²SCAN single point with band energies, 2 runs (13 atoms, 30 k-points): 25 s (bands at 42 k-points) and 25 s (bands at 10 k-points) on 4 vCPUs.", "r²SCAN+SOC single point with band energies, 2 runs (13 atoms, 3×3×3 k-mesh): 16 s (with a search for the band edges over many further k-points) and 39 s (bands at 13 k-points) on 16 vCPUs.", "Together these used 28 vCPU-minutes."]}}